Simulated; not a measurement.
{"formula": "PbSe", "space_group": "Fm-3m", "property": "a calculation that gave no result", "of": {"calculation": "a random alloy's supercell", "settings": {"element": "Pb", "by": "Np", "share": 0.75}}, "method": {"name": "a random alloy's supercell, for the crystal as relaxed in r²SCAN+rVV10", "program": "dft"}, "notes": ["The remaining notes are on the crystal's structure and ground state.", "Without spin–orbit coupling, the gap in r²SCAN+rVV10 of a compound of Pb, Bi or Po can be far wider than the real one, as it is in PbTe and Bi₂Te₃.", "With spin–orbit coupling a gap in r²SCAN+rVV10 is usually too narrow, so it needn't be nearer the real one than the gap without."], "structure": {"cell": {"a": 6.14}, "sites": [["Pb", "4a", 0, 0, 0], ["Se", "4b", 0.5, 0.5, 0.5]], "relaxed_in": "r²SCAN+rVV10", "starting_structure": "a measured one from the Crystallography Open Database"}, "ground_state": {"method": "r²SCAN+rVV10", "program": "dft", "energy_above_hull_meV_per_atom": 0, "magnetic_order": "none"}, "notes_on_the_results": {"notes": ["It was stopped before it finished.", "The remaining notes are on the crystal's structure and ground state.", "An estimate puts this formula's other structure higher. It rests on a stored DFT result in the DFT code's r²SCAN+rVV10."]}, "run_times": {"this_calculation": ["The learned potential PET-OMat, first guess at the structure, which DFT may not use (2 atoms): 10 s on 4 vCPUs (AMD EPYC).", "r²SCAN+rVV10 single point, 23 runs (spin-polarised): from 6 s (2 atoms, 6×6×6 k-mesh, light settings) to 5.5 min (4 atoms, 500 k-points, light settings) on 4 vCPUs (Intel Xeon), summing to 17 min.", "r²SCAN+rVV10 single point, 2 runs (8 atoms, 432 k-points, spin-polarised): 37 s (light settings) and 44 s on 16 vCPUs (Intel Xeon).", "r²SCAN+rVV10 relaxation, 3 runs (2 atoms, spin-polarised): from 15 s (9×9×9 k-mesh, 2 steps) to 2.0 min (7×7×7 k-mesh, 8 steps) on 4 vCPUs (Intel Xeon), summing to 3.8 min.", "r²SCAN+rVV10 relaxation, 7 runs (spin-polarised): from 26 s (4 atoms, 392 k-points, 5 steps) to 9.2 min (4 atoms, 2,048 k-points, 5 steps) on 16 vCPUs (Intel Xeon), summing to 16 min.", "r²SCAN+rVV10 single point with band energies (2 atoms, 16×16×16 k-mesh, bands at 417 k-points, spin-polarised): 25 s on 16 vCPUs (AMD EPYC).", "The learned potential PET-OMat, relaxations of the shaken end members, with the choice of their supercell (60 atoms): 33 s on 4 vCPUs (AMD EPYC).", "icet and the learned potential PET-OMat, search for a special quasirandom structure, and its relaxation to start DFT from (60 atoms): 39 s on 4 vCPUs (AMD EPYC).", "r²SCAN+rVV10 relaxation, with its SCF unconverged, 2 runs (60 atoms, 36 k-points, spin-polarised): 64 min to 2.2 h each on 32 vCPUs (Intel Xeon).", "r²SCAN+rVV10 relaxation, out of memory (60 atoms, 36 k-points, spin-polarised): 4 s on 32 vCPUs (Intel Xeon).", "Together these used 112 vCPU-hours."]}}